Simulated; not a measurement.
{"step": "Si–H → H in one of that atom's back bonds", "site": "a dangling bond on Si, backed by three Si", "place": "0.6 Å into the Si from interface 4, the lower (001) face of Si under SiO₂", "stack": "HfO₂/SiO₂ on Si(001)", "series": ["the step X–H → H in one of that atom's back bonds (X is the site's own atom), at the dangling bonds in a stack of HfO₂/SiO₂ on Si(001)", "X–H → H in one of that atom's back bonds (X is the site's own atom), at the dangling bond that H116 leaves in a stack of HfO₂/SiO₂ on Si(001), and in stacks of the same bonding, by the channel's share of Ge"], "model": "The clean cell has 289 atoms and is 10.9 × 10.9 Å in the plane. It repeats 16 Å of Si, 6 Å of amorphous SiO₂, 10 Å of amorphous HfO₂ and 6 Å of amorphous SiO₂, with no vacuum. The cell is a periodic stack of 16 Å of Si(001), at its own r²SCAN lattice in the plane, and 10 Å of amorphous HfO₂, of about 9.5 g/cm³, with 6 Å of amorphous SiO₂ between them on each side. The channel's two faces have 24 Si–O and 4 Si–H bonds, and 2 Si–Si between their own atoms. The film has just enough oxygen to close every shell. The learned potentials NEP89 and PET-MAD melted the film and cooled it over about 160 ps, with restraints that kept the faces' chosen bonds, the layers and a small dipole, and kept it from crystallising. It was chosen from several such quenches for a clean gap and a weak field in the channel, in r²SCAN. r²SCAN made and undid 24 defects in it, to let it settle, and relaxed its atoms and its period. A real interface has many local structures, and this is only one model.", "method": "Plane-wave PAW DFT in our DFT code, with waves that fade out about a cutoff of 510 eV and end at 561, the one k-point (¼, ¼, ¼) and 0.01 eV of Gaussian smearing. A model of springs sketched routes for this step, with its possible partners and the sides from which they meet. PET-MAD and another learned potential followed those, and proposed 4 routes. The meta-GGA r²SCAN took a single point at each one's top, and relaxed the ends of each, with all atoms free in a fixed lattice. It ran a climbing-image nudged elastic band of five inner images on 1 of them. The screened hybrid HSE06 then relaxed that route's ends and band again. The values in the double range-separated hybrid HISS are single points on HSE06's structures. The values in the GGA RPBE are single points on r²SCAN's structures. The periodic images of each stage's fitted dipole are removed by this study's own model of layered dielectrics. Every functional's start, top and end were solved with a search for lower electronic states. This is one step at one site of one model, and another mechanism can be lower. The energies have no vibrations, tunnelling or temperature.", "known_errors": "Against 10 measured activation energies of H₂'s reaction with dangling bonds and of the H's loss, with zero-point terms, HSE06 was 0.35 eV off on average (16% of their size). That missed our marks, but beat predicting no change between like cases. The others' mean misses were: HISS 0.36 eV (17%), r²SCAN 0.39 eV (18%). At the Si and Ge of a channel, its barriers counted from H₂ in the gas were on average 0.33 eV too low (21%), and its energies to free an H atom 0.48 eV too high (18%). Some of the measured barriers count from H₂ dissolved in the oxide, which could move that first error by 0.1 eV (6%) either way. Those are all in Si, SiGe, SiC or SiO₂, and no other material's, passivant's or step's energy was checked. In 162 cases drawn at random, a wider search from another seed found a top over 0.1 eV lower in r²SCAN for 11, by up to 1.05 eV (65% of its barrier). In 124 cases, VASP's r²SCAN barrier on the same structures differed by 0.01 eV on average (0.9%).", "conventions": "The reaction energy is the end's less the start's. Each is this route's own local minimum, with the reactants or the products side by side, and their lowest form can lie well under it. Atoms keep their numbers in the clean stack, but for added ones and the site's own H, which follow those, and z runs across the layers. Each near atom is given in one periodic image, so a bond may cross the cell's edge. An IAO charge is an atom's charge in our DFT code's intrinsic atomic orbitals.", "bonds_in_HSE06": {"broken": ["Si5–Si6"], "formed": ["Si5–H290"]}, "barrier_eV": {"HSE06": 1.51, "HISS": 1.67, "r²SCAN": 1.43, "RPBE": 1.34}, "reverse_barrier_eV": {"HSE06": 0.2, "HISS": 0.25, "r²SCAN": 0.19, "RPBE": 0.19}, "reaction_energy_eV": {"HSE06": 1.31, "HISS": 1.42, "r²SCAN": 1.23, "RPBE": 1.16}, "agreement_of_the_functionals": {"spread_of_the_barrier": "0.33 eV, or 22% of HSE06's barrier", "all_give_the_reaction_energy_one_sign": true}, "paths": {"HSE06": {"distance_along_it_angstrom": [0.0, 0.46, 0.92, 1.42, 1.9, 2.36, 2.77], "uncorrected_energy_eV": [0.0, 0.08, 0.34, 1.08, 1.51, 1.37, 1.31], "lengths_angstrom": {"Si5–Si6": [2.44, 2.4, 2.39, 2.61, 2.94, 3.19, 3.31], "Si5–H290": [3.33, 3.07, 2.69, 2.23, 1.93, 1.68, 1.63]}}, "r²SCAN": {"distance_along_it_angstrom": [0.0, 0.47, 0.95, 1.37, 1.87, 2.3, 2.73], "uncorrected_energy_eV": [0.0, 0.08, 0.37, 0.98, 1.43, 1.3, 1.23], "lengths_angstrom": {"Si5–Si6": [2.44, 2.41, 2.41, 2.63, 2.98, 3.19, 3.32], "Si5–H290": [3.34, 3.07, 2.66, 2.31, 1.98, 1.72, 1.64]}}}, "hydrogen's_vibrations_in_r²SCAN": {"moving_atoms_with_all_others_held": ["H290"], "harmonic_modes_per_cm": {"start": [590, 608, 2239], "top": ["426i", 603, 1952], "end": [604, 686, 1586]}, "zero_point_energy_to_add_eV": {"barrier": {"H": -0.055, "D": -0.039}, "reverse_barrier": {"H": -0.02, "D": -0.014}, "reaction_energy": {"H": -0.035, "D": -0.025}}}, "rates": {"about": "Estimates as (kT/h) exp(−barrier/kT), with any zero-point term above, and with no entropy or tunnelling. They are for atoms that already lie as at that end, so the supply of a reactant isn't in them. A barrier under 0.15 eV has none, nor has a path with no top between its ends, or an end that is held or that lies over a dip. The isotope ratio is from the harmonic partition functions of the modes above. An error of 0.1 eV is a factor of 18 at 125 °C, and of 6 at 400 °C.", "forward at 125 °C": {"log10_per_second": {"HSE06": -5.5, "HISS": -7.5, "r²SCAN": -4.5, "RPBE": -3.3}, "spread_in_decades": 4.2, "rate_over_that_with_D_for_every_moving_H": 1.8}, "forward at 400 °C": {"log10_per_second": {"HSE06": 2.3, "HISS": 1.1, "r²SCAN": 2.9, "RPBE": 3.5}, "spread_in_decades": 2.4, "rate_over_that_with_D_for_every_moving_H": 1.6}, "reverse at 125 °C": {"log10_per_second": {"HSE06": 10.6, "HISS": 10.0, "r²SCAN": 10.8, "RPBE": 10.8}, "spread_in_decades": 0.8, "rate_over_that_with_D_for_every_moving_H": 1.3}, "reverse at 400 °C": {"log10_per_second": {"HSE06": 11.8, "HISS": 11.4, "r²SCAN": 11.9, "RPBE": 11.9}, "spread_in_decades": 0.5, "rate_over_that_with_D_for_every_moving_H": 1.3}}, "electrons_in_HSE06": {"gap of Si, eV": 1.13, "start": {"iao_charges": {"H290": -0.08, "Si6": 0.07, "Si5": 0.59}}, "top": {"iao_charges": {"H290": -0.06, "Si6": -0.07, "Si5": 0.68}, "localised orbitals over the valence edge of Si": [{"eV": -0.33, "spin": "both", "filling": 1.0, "largest_shares": {"Si6": 0.3, "Si5": 0.09, "H290": 0.08, "Si16": 0.05}}]}, "end": {"iao_charges": {"H290": -0.14, "Si6": -0.03, "Si5": 0.78}, "localised orbitals over the valence edge of Si": [{"eV": -0.38, "spin": "both", "filling": 1.0, "largest_shares": {"Si6": 0.32, "Si16": 0.08, "Si9": 0.08}}]}}, "ends_in_HSE06": {"start": [{"atom": "H290", "bonds_angstrom": {"Si6": 1.476}}, {"atom": "Si6", "bonds_angstrom": {"H290": 1.476, "Si16": 2.332, "Si9": 2.34, "Si5": 2.436}, "bond_angles_degrees": [106.7, 107.0, 108.7, 108.9, 110.9, 114.3]}, {"atom": "Si5", "bonds_angstrom": {"O115": 1.643, "Si14": 2.327, "Si13": 2.347, "Si6": 2.436}, "bond_angles_degrees": [102.8, 104.2, 105.2, 111.2, 115.0, 118.7]}], "end": [{"atom": "H290", "bonds_angstrom": {"Si5": 1.625, "Si6": 1.717}, "bond_angles_degrees": [165.1]}, {"atom": "Si6", "bonds_angstrom": {"H290": 1.717, "Si16": 2.355, "Si9": 2.365}, "bond_angles_degrees": [93.8, 95.4, 100.7]}, {"atom": "Si5", "bonds_angstrom": {"O115": 1.622, "H290": 1.625, "Si14": 2.308, "Si13": 2.33}, "bond_angles_degrees": [102.5, 102.8, 105.0, 108.5, 115.6, 120.1]}]}, "near_atoms_in_HSE06_angstrom": {"start": {"H290": [1.0, 1.03, -0.34], "Si6": [0.52, 0.61, 1.0], "Si5": [-1.14, -1.16, 0.95], "O161": [-0.93, -0.08, -2.3], "O115": [-1.58, -1.8, -0.5], "Si131": [0.26, 0.85, -2.82], "O276": [1.78, 0.29, -2.46], "Si185": [-1.91, -1.34, -2.0], "O213": [-0.1, 2.32, -2.26], "Si9": [2.34, -0.2, 2.23], "Si16": [-0.35, 2.43, 2.18], "O111": [3.03, -1.34, -0.65], "Si13": [-2.98, -0.18, 2.04], "Si14": [-0.17, -2.94, 2.09], "Si243": [3.11, -0.64, -2.11], "O117": [-1.87, 3.41, -0.58], "Si22": [1.13, -1.67, 3.57], "Si21": [-1.73, 1.14, 3.54], "Si1": [3.83, -1.23, 0.8], "O152": [-3.53, -1.02, -2.05], "Si257": [-1.25, 3.47, -2.08], "Si7": [-1.45, 4.01, 0.88], "O113": [4.03, 3.31, -0.66], "H114": [-3.9, -3.88, -0.41], "Si23": [-1.62, -4.28, 3.42]}, "top, those over 0.1 Å from the start": {"H290": [0.0, 0.0, 0.0], "Si6": [0.86, 0.95, 0.85]}, "end, those over 0.1 Å from the start": {"H290": [-0.22, -0.19, 0.6], "Si6": [0.95, 1.06, 0.68], "Si5": [-1.31, -1.34, 0.96], "O115": [-1.69, -1.92, -0.51]}}, "other_routes_in_r²SCAN": ["Its end relaxed to the start's bonds, or most of the way.", "Its end relaxed to the start's bonds, or most of the way."], "run_times": ["r²SCAN relaxation in our DFT code (289 atoms): 156 s on 16 vCPUs (AMD EPYC).", "r²SCAN single point with a search for lower states in our DFT code (289 atoms): 184 s on 32 vCPUs (AMD EPYC).", "sketches of the reaction's routes from a model of springs: 6 s on 2 vCPUs (AMD EPYC).", "searches for saddles and their ends with a learned potential, and not DFT (289 atoms): 15 s on one shared H100.", "r²SCAN single point in our DFT code, 4 runs (289 atoms): 105 to 142 s each on 16 vCPUs (AMD EPYC, Intel Xeon).", "r²SCAN relaxation of a reaction's end in our DFT code, 7 runs (289 atoms): 136 to 332 s each on 16 vCPUs (AMD EPYC, Intel Xeon).", "search of the reaction's routes with the learned potential PET-MAD (289 atoms): 644 s on 16 vCPUs (AMD EPYC).", "r²SCAN elastic band in our DFT code (289 atoms): 1,621 s on 32 vCPUs (Intel Xeon).", "r²SCAN single point with a search for lower states in our DFT code, 3 runs (289 atoms): 20 to 38 s each on one H100.", "HSE06 relaxation in our DFT code (289 atoms): 481 s on 32 vCPUs (AMD EPYC).", "HSE06 single point with a search for lower states in our DFT code, 4 runs (289 atoms): 74 to 78 s each on one H100.", "HSE06 relaxation of a reaction's end in our DFT code, 2 runs (289 atoms): 21 to 35 s each on one H100.", "HSE06 elastic band in our DFT code (289 atoms): 123 s on one H100.", "HISS single point with a search for lower states in our DFT code, 3 runs (289 atoms): 94 to 114 s each on one H100.", "HISS single point with a search for lower states in our DFT code (289 atoms): 100 s on one H200.", "RPBE single point with a search for lower states in our DFT code, 3 runs (289 atoms): 14 to 15 s each on one H100.", "RPBE single point with a search for lower states in our DFT code (289 atoms): 114 s on 32 vCPUs (AMD EPYC).", "r²SCAN displacements of hydrogen in our DFT code, 3 runs (289 atoms): 245 to 490 s each on 16 vCPUs (AMD EPYC, Intel Xeon)."]}